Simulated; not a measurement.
{"formula": "CsKSeS", "space_group": "P3m1", "property": "Bader charges", "method": {"name": "r²SCAN+rVV10, with Bader's analysis of the density", "program": "our DFT code", "known_error": "In our tests on over 100 crystals, our DFT code's and VASP's mean charges of an element differed by 0.01 e in the median, and by about 0.3 e at most, in perchlorates, where our DFT code's match a calculation with all the electrons."}, "notes": ["A Bader charge is not an oxidation state: in a salt it's usually smaller, and in an alloy it also counts how the atoms share the space.", "Our own script averages the atoms' charges, and gives any maximum of the density on a bond between two like atoms of a non-metal or metalloid to those atoms.", "The remaining notes are on the crystal's structure and ground state.", "The gap in r²SCAN+rVV10 is typically 20 to 30% too narrow, by our tests."], "structure": {"cell": {"a": 5.229, "c": 6.238}, "sites": [["Cs", "1a", 0, 0, 0], ["K", "1b", "1/3", "2/3", 0.4724], ["Se", "1c", "2/3", "1/3", 0.6684], ["S", "1c", "2/3", "1/3", 0.3032]], "relaxed_in": "r²SCAN+rVV10", "starting_structure": "a calculated one from the Alexandria database"}, "values": {"mean_charges_e": {"Cs": 0.77, "K": 0.81, "Se": -0.69, "S": -0.9}, "mean_basin_volumes_Å3": {"Cs": 40.9, "K": 22.6, "Se": 41.8, "S": 36.5}}, "ground_state": {"method": "r²SCAN+rVV10", "program": "our DFT code", "energy_above_hull_meV_per_atom": 30, "magnetic_order": "none"}, "notes_on_the_results": {"notes": ["The basins leave out 4% of the cell, where the density is under 0.001 electrons per bohr³."]}, "run_times": {"this_property": ["Our DFT code, r²SCAN+rVV10 single point with Bader charges (4 atoms, 288 k-points): 19 s on 4 vCPUs (Intel Xeon)."]}}